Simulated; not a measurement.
{"formula": "AgZnAl6", "space_group": "Amm2", "property": "optical response and colour of a metal", "method": {"name": "r²SCAN", "program": "dft", "known_error": "In our tests on 21 metals, its reflectance near 633 nm missed the measured one by 4 percentage points in the median, but by 19 to 28 in copper, TiN and AuAl₂, and in an earlier test by 38 in VN."}, "notes": ["The spectrum is that of independent particles, without local fields or spin–orbit coupling. The free electrons' damping isn't calculated, but taken as 0.1 eV. The transitions between bands are smeared by 0.1 eV, and their lifetimes, which would smooth peaks and dips, are left out.", "A reflectance is a flat surface's at normal incidence, and the colour is that of its mirror reflection in daylight. They and ε are means over polarisations. The film is free-standing and has that mean ε, and the sunlight is AM1.5G. The sphere is far smaller than the wavelength, and a value for a range is a mean over photon energy. The dip is the lowest clear local minimum from 390 to 750 nm, and its place is only rough.", "The lowest plasmon is taken as the first energy at which ε₁ rises through zero with an ε₂ under 2, or under 5 if that zero is sharp. The strongest peak of energy loss can lie far higher. Over 8 eV ε₁ often grazes zero, so the plasmon can be many eV wide, and another zero could have counted. Its energy hasn't been tested against measurement."], "structure": {"cell": {"a": 4.051, "b": 7.935, "c": 7.985}, "sites": [["Ag", "2a", 0, 0, 0], ["Zn", "2b", 0.5, 0, 0.2576], ["Al", "2a", 0, 0, 0.5006], ["Al", "2b", 0.5, 0, 0.7473], ["Al", "4d", 0, 0.2477, 0.2504], ["Al", "4e", 0.5, 0.248, 0.5003]], "relaxed_in": "r²SCAN", "starting_structure": "a calculated one from the Alexandria database"}, "values": {"unscreened_plasma_energy_of_free_electrons_eV": 9.88, "least_unscreened_plasma_energy_over_polarisations_eV": 9.11, "polarisation_of_plasmon_and_onset": "along a", "lowest_plasmon_eV": 15.47, "interband_onset_eV": null, "reflectance_percent": {"450 nm": 84, "550 nm": 81, "633 nm": 83, "650 nm": 83}, "permittivity_at_633_nm": {"ε1": -35, "ε2": 28}, "dip_in_reflectance": {"wavelength_nm": 540, "reflectance_percent": 81}, "interband_ε2": {"0.5 eV": 152, "0.75 eV": 55, "1 eV": 28, "1.25 eV": 23, "1.5 eV": 25, "2 eV": 25, "3 eV": 9.8, "5 eV": 2.0}, "plasmonic_quality_−ε1/ε2_at_633_nm": 1.3, "colour_CIELAB": {"L*": 93, "a*": 1, "b*": -1, "C*": 2}, "sunlight_absorbed_by_an_opaque_piece_percent": 13, "daylight_through_a_10_nm_film_percent": 11, "width_of_hyperbolic_range_eV": 0.0, "absorption_of_a_small_sphere_in_water_um2_per_um3": {"400 to 700 nm": 4.9, "700 to 1350 nm": 1.3}, "mean_interband_ε2_from_800_to_2500_nm": 44}, "ground_state": {"method": "r²SCAN", "program": "dft", "energy_above_hull_meV_per_atom": 58, "magnetic_order": "none"}, "notes_on_the_results": {"notes": ["The free electrons' plasma energy is 9.88 eV (11.2 along a, 9.2 along b and 9.1 along c). The plasmon is given for light polarised along a, where the crystal conducts best. With the transitions between bands, the lowest plasmon lies at 15.47 eV, where that polarisation's ε₁ rises through zero and ε₂, with the free electrons' part, is 0.30.", "Up to 8 eV, the mean ε₂ of the transitions between bands has a local peak of 30 at 1.8 eV. For light polarised along a, the ε₂ of the transitions between bands is already over 1 at 0.3 eV, the lowest energy that is looked at, so no onset is given. A clear window, in which it stays under 1 just above the plasmon, is looked for only where the plasmon lies under 5 eV.", "At 633 nm, by axis, ε is −42 + 17i along a, −30 + 35i along b and −34 + 31i along c. Depending on the polarisation, it reflects 90% along a, 78% along b and 81% along c, a contrast of 11 points by the unrounded values.", "The absorption of a small sphere of it in water has no strong, clear peak between 0.5 and 5 eV, but rises to 50 μm² per μm³ by 5 eV. The sphere's plasmon needs ε₁ near −3.5 and a small ε₂."]}, "run_times": {"this_property": ["r²SCAN single point with independent-particle optics (8 atoms, 448 k-points, 112-point k-mesh for the optics, 67 bands, k·p interpolation between the k-points): 59 s on 4 vCPUs (AMD EPYC)."]}}